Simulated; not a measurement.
{"formula": "Bi2(SeO4)(TeO3)2", "space_group": "C2/c", "property": "orbital make-up of the electronic states", "method": {"name": "r²SCAN, with Löwdin's projections of the states", "program": "our DFT code", "known_error": "In our tests on 61 crystals, our DFT code and VASP agreed within 0.05 eV on a centre and 1 point on a share nine times in ten, but another choice of orbitals often changes a share by 10 to 60% of itself, and typically moves a centre by 0.1 eV, or by 0.3 for an early metal's d and 0.7 for a metal's p."}, "notes": ["Our DFT code projects the states on free atoms' orbitals, made orthogonal by Löwdin's method, and our own script averages over energy, so counts and shares are approximate.", "A shell's centre is the mean energy of the middle 80% of its filled states, over all its element's atoms, and its marks are the means around their 10% and 90% points. Its count includes its share of the bonds, so a formally empty shell has one too.", "What a shell has below the lowest energy that is counted, as in the 2s bands of N, O and F, is left out, so its count can be short.", "Energies are from the valence-band top, and states are counted down to −12 eV, or −17 for Bi 6s and Te 5s. A shell may have gaps between its marks, so its centre is a mean and needn't be a level. Weight in a distant band can pull a mark far out, and the centre too.", "The shares of the highest filled and the lowest empty state are means over any states that are degenerate with them. Those within 0.3 eV can differ, since a flatter band nearby can outweigh that state.", "The rest of the states lies in shells that aren't named, such as most elements' outer s, or in no orbital, as between the atoms.", "These states are calculated without spin–orbit coupling, which would split Bi 6p, Se 4p and Te 5p.", "The remaining notes are on the crystal's structure and ground state.", "With spin–orbit coupling a gap in r²SCAN is usually too narrow, so it needn't be nearer the real one than the gap without."], "caution": "The crystal's structure or ground state is in some doubt; see the notes after the results.", "structure": {"cell": {"a": 16.073, "b": 7.671, "c": 8.178, "beta": 112.18}, "sites": [["Bi", "8f", 0.184, 0.1519, 0.1485], ["Te", "8f", 0.1165, 0.4293, 0.4641], ["Se", "4e", 0, 0.9019, 0.25], ["O", "8f", 0.0146, 0.2195, 0.9253], ["O", "8f", 0.0916, 0.0226, 0.309], ["O", "8f", 0.1302, 0.3753, 0.2495], ["O", "8f", 0.1954, 0.2711, 0.6201], ["O", "8f", 0.2012, 0.3857, 0.0039]], "relaxed_in": "r²SCAN", "starting_structure": "a measured one from the Crystallography Open Database"}, "values": {"filled_shells": {"Bi 6s": {"electrons_per_atom": 1.8, "centre_eV": -7.68, "lower_mark_eV": -10.4, "upper_mark_eV": -0.8}, "Bi 6p": {"electrons_per_atom": 1.3, "centre_eV": -3.5, "lower_mark_eV": -6.3, "upper_mark_eV": -1.0}, "Te 5s": {"electrons_per_atom": 1.4, "centre_eV": -7.69, "lower_mark_eV": -10.4, "upper_mark_eV": -0.7}, "Te 5p": {"electrons_per_atom": 1.9, "centre_eV": -3.78, "lower_mark_eV": -5.9, "upper_mark_eV": -1.0}, "Se 4p": {"electrons_per_atom": 1.4, "centre_eV": -5.56, "lower_mark_eV": -5.9, "upper_mark_eV": -3.6}, "O 2p": {"electrons_per_atom": 5.0, "centre_eV": -2.39, "lower_mark_eV": -6.2, "upper_mark_eV": -0.6}}, "shares_within_0.3_eV_of_the_valence_band_top_percent": {"O 2p": 78, "Te 5s": 7, "Te 5p": 6, "Bi 6s": 5, "Bi 6p": 2, "the rest": 2}, "shares_within_0.3_eV_of_the_conduction_band_bottom_percent": {"Te 5p": 38, "O 2p": 22, "Bi 6p": 18, "the rest": 21}, "shares_of_the_highest_filled_state_percent": {"O 2p": 80, "Te 5p": 9, "Te 5s": 8, "Bi 6s": 1, "Bi 6p": 1, "the rest": 2}, "shares_of_the_lowest_empty_state_percent": {"Te 5p": 43, "O 2p": 22, "Bi 6p": 13, "Bi 6s": 1, "the rest": 20}}, "ground_state": {"method": "r²SCAN", "program": "our DFT code", "energy_above_hull_meV_per_atom": 21, "magnetic_order": "none"}, "notes_on_the_results": {"notes": ["The remaining notes are on the crystal's structure and ground state.", "The ground state's band edges weren't searched for again with spin–orbit coupling, so its gap with that may be too wide.", "Without spin–orbit coupling, a wide gap in r²SCAN of an oxide of Bi is typically within about 10% of the measured edge of absorption."]}, "run_times": {"this_property": ["Our DFT code, r²SCAN single point with density of states (30 atoms, 4×4×4 k-mesh, 8×8×8 k-mesh for the density of states): 96 s on 16 vCPUs (AMD EPYC)."]}}